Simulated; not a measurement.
{"formula": "ScHfN2", "space_group": "P4/mmm", "property": "surface energy and work function", "of": {"face": "(1 1 0)", "termination": "ScHfN2, with ScHfN2 at 2.25 Å beneath it as cut"}, "method": {"name": "r²SCAN on a slab", "program": "dft", "known_error": "In our r²SCAN tests, work functions were 0.2 eV too low on average and up to 0.7 (37 faces of 16 crystals), and five elements' mean surface energies within 21% of measurement; compounds' are untested."}, "notes": ["The surface stress is rough: in our test on one face of a metal, it went from 0.8 to 1.9 N/m with the mesh and the thickness.", "The slab is bare and stoichiometric. A learned potential (PET-OMat) chose its cut and starting positions, from which r²SCAN relaxed it. A reconstruction may have been missed, and no other thickness was tried.", "The values leave out spin–orbit coupling."], "structure": {"cell": {"a": 3.187, "c": 4.494}, "sites": [["Sc", "1a", 0, 0, 0], ["Hf", "1d", 0.5, 0.5, 0.5], ["N", "1b", 0, 0, 0.5], ["N", "1c", 0.5, 0.5, 0]], "relaxed_in": "r²SCAN", "starting_structure": "a calculated one from the Open Quantum Materials Database", "slab": {"atoms": 28, "thickness_A": 15.8, "surface_cell": {"a": 4.49, "b": 4.51, "gamma": 90.0}}}, "values": {"surface_energy_J_per_m2": 1.56, "work_function_eV": 1.94, "tensile_surface_stress_averaged_over_directions_N_per_m": 3.4, "outer_atoms_move_out_from_slab_middle_A": {"Sc": -0.06, "Hf": -0.12, "N": 0.01}}, "ground_state": {"method": "r²SCAN", "program": "dft", "energy_above_hull_meV_per_atom": 0, "magnetic_order": "none"}, "notes_on_the_results": {"notes": ["The cut breaks 19.7 Sc–Hf (3.18 Å), 9.9 Hf–Hf (3.19 Å), 9.9 Hf–N (2.25 Å), 9.9 Sc–N (2.25 Å) and 9.9 Sc–Sc (3.19 Å) bonds per nm², for the two new faces together."]}, "run_times": {"this_property": ["The learned potential PET-OMat, first guess at the structure, which DFT may not use (4 atoms): 9 s on 4 vCPUs (AMD EPYC).", "The learned potential PET-OMat, screening and relaxations of candidate slabs, 3 runs (at most 112 atoms): from 25 s (1 face) to 1.8 min (13 faces) on 16 vCPUs (AMD EPYC), summing to 2.8 min.", "r²SCAN relaxation in a fixed cell, 3 runs (cell with vacuum): from 12 s (12 atoms, 144 k-points, 5 steps) to 44 s (40 atoms, 54 k-points, 6 steps) on 16 vCPUs (AMD EPYC), summing to 84 s.", "r²SCAN single point, 3 runs: from 8 s (8 atoms, 2,457 k-points) to 49 s (40 atoms, 117 k-points, cell with vacuum) on 16 vCPUs (AMD EPYC), summing to 85 s.", "r²SCAN single point, 3 runs: from 11 s (4 atoms, 4,335 k-points) to 30 s (4 atoms, 4,524 k-points) on 4 vCPUs (AMD EPYC), summing to 68 s.", "Together these used 95 vCPU-minutes.", "These runs were for 3 cuts of its faces together."]}}